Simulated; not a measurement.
{"formula": "Ca3Au7Si4", "space_group": "Imm2", "property": "optical response and colour of a metal", "method": {"name": "r²SCAN", "program": "dft", "known_error": "In our tests on 21 metals, its reflectance near 633 nm missed the measured one by 4 percentage points in the median, but by 19 to 28 in copper, TiN and AuAl₂, and in an earlier test by 38 in VN."}, "notes": ["The spectrum is that of independent particles, without local fields or spin–orbit coupling. The free electrons' damping isn't calculated, but taken as 0.1 eV. The transitions between bands are smeared by 0.1 eV, and their lifetimes, which would smooth peaks and dips, are left out.", "A reflectance is a flat surface's at normal incidence, and the colour is that of its mirror reflection in daylight. They and ε are means over polarisations. The film is free-standing and has that mean ε, and the sunlight is AM1.5G. The sphere is far smaller than the wavelength, and a value for a range is a mean over photon energy. The dip is the lowest clear local minimum from 390 to 750 nm, and its place is only rough.", "r²SCAN puts the filled d bands of Au too high, so any transitions from them begin too low, in a true metal by some tenths of an eV.", "The lowest plasmon is taken as the first energy at which ε₁ rises through zero with an ε₂ under 2, or under 5 if that zero is sharp. The strongest peak of energy loss can lie far higher. Over 8 eV ε₁ often grazes zero, so the plasmon can be many eV wide, and another zero could have counted. Its energy hasn't been tested against measurement."], "structure": {"cell": {"a": 4.311, "b": 13.001, "c": 9.5}, "sites": [["Ca", "2a", 0, 0, 0], ["Ca", "4d", 0, 0.3135, 0.0044], ["Au", "2a", 0, 0, 0.4975], ["Au", "2b", 0, 0.5, 0.2118], ["Au", "2b", 0, 0.5, 0.7992], ["Au", "4d", 0, 0.1379, 0.7481], ["Au", "4d", 0, 0.3399, 0.6085], ["Si", "4d", 0, 0.1313, 0.2735], ["Si", "4d", 0, 0.3125, 0.3531]], "relaxed_in": "r²SCAN", "starting_structure": "a guess, made by putting other elements into another crystal's structure, and relaxing or resizing it with learned potentials"}, "values": {"unscreened_plasma_energy_of_free_electrons_eV": 3.88, "least_unscreened_plasma_energy_over_polarisations_eV": 2.99, "polarisation_of_plasmon_and_onset": "along a", "lowest_plasmon_eV": 13.1, "interband_onset_eV": null, "reflectance_percent": {"450 nm": 53, "550 nm": 50, "633 nm": 55, "650 nm": 56}, "permittivity_at_633_nm": {"ε1": -1.0, "ε2": 21}, "dip_in_reflectance": {"wavelength_nm": 560, "reflectance_percent": 50}, "interband_ε2": {"0.5 eV": 44, "0.75 eV": 34, "1 eV": 34, "1.25 eV": 22, "1.5 eV": 19, "2 eV": 20, "3 eV": 15, "5 eV": 5.6}, "plasmonic_quality_−ε1/ε2_at_633_nm": 0.05, "colour_CIELAB": {"L*": 77, "a*": 2, "b*": -1, "C*": 3}, "sunlight_absorbed_by_an_opaque_piece_percent": 43, "daylight_through_a_10_nm_film_percent": 24, "width_of_hyperbolic_range_eV": 0.0, "absorption_of_a_small_sphere_in_water_um2_per_um3": {"400 to 700 nm": 15, "700 to 1350 nm": 5.7}, "mean_interband_ε2_from_800_to_2500_nm": 30}, "ground_state": {"method": "r²SCAN", "program": "dft", "energy_above_hull_meV_per_atom": 31, "magnetic_order": "none"}, "notes_on_the_results": {"notes": ["The free electrons' plasma energy is 3.88 eV (5.0 along a, 3.3 along b and 3.0 along c). The plasmon is given for light polarised along a, where the crystal conducts best. That polarisation's ε₁ first rises through zero at 1.59 eV, but with an ε₂ of 16 that is too damped to count as a plasmon. The lowest zero that is sharp, or has little loss, is the plasmon at 13.10 eV.", "For light polarised along a, the ε₂ of the transitions between bands is already over 1 at 0.3 eV, the lowest energy that is looked at, so no onset is given. A clear window, in which it stays under 1 just above the plasmon, is looked for only where the plasmon lies under 5 eV.", "At 633 nm, by axis, ε is −0.73 + 21i along a, −3.6 + 20i along b and 1.3 + 21i along c. Depending on the polarisation, it reflects 55% along a, 58% along b and 53% along c, a contrast of 4 points by the unrounded values.", "The absorption of a small sphere of it in water has no strong, clear peak between 0.5 and 5 eV, but rises to 88 μm² per μm³ by 5 eV. The sphere's plasmon needs ε₁ near −3.5 and a small ε₂.", "From 1.75 eV to 2.80 eV, ε₁ is negative for one polarisation and positive for another, and that is the widest of several such stretches. But to count as hyperbolic it has to be larger in size than ε₂ in both, and no such range is 0.05 eV wide. Within that stretch it comes nearest at 2.61 eV, where ε is −2.6 + 17i along a, 2.6 + 17i along b and −1.4 + 17i along c."]}, "run_times": {"this_property": ["r²SCAN single point with independent-particle optics (14 atoms, 288 k-points, 144-point k-mesh for the optics, 184 bands, k·p interpolation between the k-points): 64 s on 16 vCPUs (AMD EPYC)."]}}